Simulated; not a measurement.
{"formula": "Ta2FePtSn2", "space_group": "I-42d", "property": "point defect", "of": {"defect": "In on Sn's site"}, "method": {"name": "r²SCAN supercell at one k-point, searched from several starting structures in PBEsol, corrected for its size, and set against HSE06's band edges", "program": "VASP 6.6.1, with our DFT code for the band edges and the permittivity, and pydefect 0.10.1 for the correction", "known_error": "Twenty-four acceptors' levels were 0.26 eV from measured ones on average, and mostly too deep; formation energies were 0.5 eV off for Schottky and Frenkel pairs, nearly all in halides, and a like calculation of neutral oxygen vacancies was 0.8 eV off."}, "notes": ["Charges from +1 to −1 were calculated, in a supercell of 60 atoms whose images lie 11.4 Å apart. There, at one mean-value k-point, away from Γ, VASP relaxed eight defect structures with PBEsol, and then, with r²SCAN, the best at each charge that the defect held. A relaxation stops, often at its first step in the second functional, once it is predicted to gain under 4 meV more in the first or 8 meV in the second, and that gain is counted. One that runs out of steps may have up to 50 meV left. The size correction (after Kumagai and Oba) uses a static permittivity of 31 to 32 by axis.", "This method has missed carriers that trap themselves on low-spin Co in its oxides, so it may miss one on Fe and Pt here, and a level near a band edge may in truth be deeper.", "Only the nearest neighbours are listed, so longer bonds may be left out. HSE06 may make the gap of a non-magnetic compound of Fe far too wide, as it does pyrite's by over 1 eV, so levels may lie nearer one edge or both than is given. The edges' error also passes into the formation energies of charged states, and of those with a shallow or localised carrier.", "The remaining notes are on the crystal's structure and ground state.", "r²SCAN puts the magnetic metals Cr, Fe and Co too low in energy beside many of their compounds, so one that has been made can seem unstable, most of all where that element is among its competing phases.", "In an intermetallic compound, boride, carbide or silicide of a transition metal, the gap in r²SCAN can be too wide as well as too narrow."], "caution": "The crystal's structure or ground state is in some doubt; see the notes after the results.", "structure": {"cell": {"a": 6.107, "c": 12.094}, "sites": [["Ta", "8d", 0.2348, 0.25, 0.125], ["Fe", "4a", 0, 0, 0], ["Pt", "4b", 0, 0, 0.5], ["Sn", "8d", 0.7638, 0.25, 0.125]], "relaxed_in": "r²SCAN", "starting_structure": "a calculated one from the Open Quantum Materials Database"}, "values": {"host_band_gap_eV": 1.4, "stable_charges": [0, -1], "transition_levels": [{"charges": "0/-1", "above_valence_band_eV": 0.1, "below_conduction_band_eV": 1.3}], "formation_energy_with_fermi_level_at_valence_band_top_eV": {"0": 1.24, "-1": 1.34}, "formation_energy_with_fermi_level_in_mid_gap_eV": 0.64, "growth_for_these_energies": {"favours_the_defect": "most", "chemical_potentials_from_elements_at_0_K_eV": {"In": -0.14, "Sn": 0.0}, "in_equilibrium_with": ["solid Ta₆Fe₇ from the Materials Project", "solid Ta₁₃Pt₃ from our own calculations", "solid Ta₁₃Sn₃ from our own calculations", "solid Pt₃In₅Sn (structure by analogy)"]}, "unpaired_electrons": {"0": 1, "-1": 0}}, "ground_state": {"method": "r²SCAN", "program": "our DFT code", "energy_above_hull_meV_per_atom": 9, "magnetic_order": "none"}, "notes_on_the_results": {"notes": ["Aligned by the mean electrostatic potential, HSE06's valence-band top lies 0.26 eV below r²SCAN's, and its conduction-band bottom 0.13 eV above r²SCAN's, whose gap is 1.01 eV with the supercell's settings. These values leave out spin–orbit coupling, which narrows the ground state's gap by 0.05 eV. Unless it is said below, a deep level stays put while those edges move, so its depth changes by that edge's shift.", "At a charge of 0 the hole has a wide orbital made of the band's own states, so that hole's energy is counted from the valence-band top, and moves with it from r²SCAN to HSE06.", "At a charge of −1, it has 2 Fe at 2.63 Å, 2 Pt at 2.70 Å and 6 Ta at 2.87 to 3.20 Å, where Sn had 2 Fe at 2.59 Å, 2 Pt at 2.69 Å and 6 Ta at 2.88 to 3.23 Å. At a charge of 0, with one unpaired electron and 52% of the atoms' spin on one Fe, it has 2 Fe at 2.63 Å, 2 Pt at 2.70 Å and 5 Ta at 2.88 to 3.06 Å, where Sn had 2 Fe at 2.59 Å, 2 Pt at 2.69 Å and 5 Ta at 2.88 to 3.05 Å.", "With the Fermi level less than 0.06 eV below the conduction-band bottom its energy is below zero, so it would form until it had pushed the Fermi level back.", "The remaining notes are on the crystal's structure and ground state.", "The crystal lies 9 meV per atom above another structure of this formula, one from our own calculations in space group R3m."]}, "run_times": {"this_property": ["Our DFT code, r²SCAN single point (12 atoms, 75 k-points): 12 s on 4 vCPUs (AMD EPYC).", "Our DFT code, HSE06 single point with band energies (12 atoms, 75 k-points, bands at 3 k-points): 88 s on 16 vCPUs (AMD EPYC).", "Our DFT code, r²SCAN single point with band energies (12 atoms, 75 k-points, bands at 4 k-points): 9 s on 4 vCPUs (AMD EPYC).", "Our DFT code, r²SCAN DFPT Γ-point phonons, permittivity and Born charges with their ground state (12 atoms, 5×5×5 k-mesh, further k-points of its own for the field's response): 99 s on 16 vCPUs (AMD EPYC).", "pydefect, finite-size charge corrections, 7 runs: 2 s each on 4 vCPUs, summing to 14 s.", "Its runs, timed or not, include those on the perfect crystal, and any on an element, but not those behind its hull of competing phases."]}}